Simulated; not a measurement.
{"material": "amorphous SiO₂/largely crystalline HfO₂ with an oxide layer of 75% Lu and 25% Ba", "family": "dipole layers between amorphous silica and largely crystalline hafnia", "design": {"dopant": "Lu", "codopant": "Ba", "share": 25}, "added_cations_1e14_per_cm2": {"Ba": 1.81, "Lu": 5.44}, "method": "Learned potentials made this structure. NEP89 quenched the two films, and PET-MAD relaxed them, and then, with every mass set to 25 u, melted the middle of the stack at 5000 K, held it at 3200 K for 4.5 ps, cooled it to 1400 K in 9 ps and then to 100 K, and relaxed it. r²SCAN at 500 eV (PAW, Γ point, dipole correction) then relaxed it for up to 12 steps, towards 0.12 eV/Å. Atoms tagged 0 stayed where the potentials put them, and those tagged 2 moved as one body. The undoped stacks' and crystalline oxides' values were calculated beforehand in the DFT code, with the same PAW files. A threshold shift is the vacuum step of a blank, which is the same stack with a layer of HfO₂, less this stack's.", "check_against_measurements": "This method missed its check: for six elements, differences between mean shifts were 0.32 V off, where 0.25 was allowed and predicting no change gives 0.44. That supports a large change's direction, and not its size. The other quantities are unchecked. No measured shift was compared for Ba. No measured shift was compared for Lu.", "limits": "There is no silicon channel, gate metal or fixed charge, and the layer was put at the interface by hand. The potentials have no explicit long-range electrostatics. PET-MAD's energies favour large dipoles more than r²SCAN's do, so it probably exaggerates differences between layers. The slab's free faces can set its gap. The melt's height is fixed by an assumed volume for each oxide, which the added thickness mostly repeats.", "note": "This is one small glass. Its step scatters from glass to glass by 0.6 to 1.2 V, depending on the layer, so only the mean of many is a prediction. A state's shares are as the DFT code divides it among the atoms, and another division would give other shares.", "zero_of_the_shifts": "The blank only adds HfO₂ to HfO₂, which should shift nothing, yet its vacuum step lies 0.26 ± 0.05 V from that of the stack with no layer, for an unknown cause. So the zero of these shifts is unsure by about that much, and those from the blank were mostly more negative than the measured ones.", "threshold_shift_of_all_cells_V": {"mean": -0.548, "standard_error": 0.073, "cells": 128, "mean_from_the_stack_with_no_layer": -0.284}, "r2SCAN": {"vacuum_step_hafnia_less_silica_eV": -1.298, "slab_gap_eV": 3.979, "highest_filled_state_shares": {"O": 0.92, "Si": 0.03, "Hf": 0.0, "Lu": 0.02, "Ba": 0.03}, "lowest_empty_state_shares": {"O": 0.39, "Si": 0.0, "Hf": 0.6, "Lu": 0.0, "Ba": 0.0}, "threshold_shift_V": -0.398, "largest_force_left_eV_per_angstrom": 0.31, "dopants": {"Ba": {"effective_coordination_number": 4.39, "oxygen_bond_angstrom": 2.609, "share_of_its_oxygens_on_Si": 0.64, "share_of_its_oxygens_on_Hf": 0.36}, "Lu": {"effective_coordination_number": 5.15, "oxygen_bond_angstrom": 2.197, "share_of_its_oxygens_on_Si": 0.5, "share_of_its_oxygens_on_Hf": 0.58}}, "Si_O_Si_bridges": 40, "oxygens_on_one_Si": 16, "O_O_bonds": 0}, "structure_from_the_learned_potentials": {"cell_angstrom": [10.5, 10.5, 29.0], "elements": "O O O O O Si Si O O O O O O O Si O O Si O O O Si Si Si Si O O Si O O O Si O Si O O O O O O O Si O O O Si O Si O O Si Si O O Si O Si O O Si Si O O O Si O Si O O Si O Si O O O O Hf Hf O Hf Hf O O O O O O O O Hf O O Hf Hf O Hf O Hf Hf O O O Hf O Hf Hf O Hf O Hf O O O O Hf O Hf Hf O Hf O Hf O Hf O O O O O O O O O O O O O O O Hf Hf Hf O O Lu O O O Lu O O O Lu O O Lu Ba Lu Lu O Ba O O", "tags": "0001000011000001111000010111010011111001001001101011111011010011100111102112122122111112222121222111112112221121221212221112111222121122212121121111111111111111111", "positions_angstrom": [[8.595, 2.858, 5.126], [7.49, 2.323, 7.436], [4.572, 2.184, 7.72], [3.757, 0.427, 12.209], [8.938, 7.068, 8.377], [7.246, 3.088, 6.027], [4.482, 1.883, 6.131], [7.182, 4.684, 6.309], [8.658, 5.828, 10.479], [2.508, 6.176, 11.945], [0.291, 10.341, 7.79], [3.583, 8.041, 5.674], [9.866, 8.601, 6.084], [5.073, 6.066, 6.238], [10.054, 2.414, 5.728], [0.833, 5.398, 9.49], [7.906, 9.439, 16.342], [2.35, 0.832, 11.433], [2.061, 2.351, 11.659], [5.875, 2.416, 5.447], [7.478, 7.368, 6.276], [3.532, 6.531, 6.278], [8.811, 2.454, 8.358], [4.28, 9.647, 13.059], [6.568, 6.095, 6.812], [10.217, 4.211, 11.699], [2.464, 8.252, 10.28], [0.873, 1.573, 16.753], [2.935, 6.519, 7.798], [3.466, 4.939, 9.795], [10.207, 0.818, 5.39], [3.209, 9.513, 6.261], [4.31, 4.251, 12.081], [10.331, 9.416, 11.769], [1.084, 10.476, 11.986], [8.382, 4.178, 15.056], [8.897, 1.122, 9.267], [2.65, 5.409, 5.464], [6.499, 6.269, 8.433], [2.761, 0.35, 9.909], [4.184, 0.282, 5.886], [2.167, 3.931, 6.005], [4.911, 6.729, 11.113], [8.343, 9.506, 7.903], [10.048, 2.59, 7.338], [7.768, 6.71, 9.445], [9.274, 2.026, 13.312], [9.527, 10.202, 8.8], [9.068, 3.714, 9.326], [0.786, 3.398, 5.302], [3.825, 5.528, 11.256], [2.129, 7.734, 11.789], [9.918, 9.447, 10.182], [4.848, 9.159, 9.862], [9.203, 8.439, 16.409], [2.064, 4.099, 7.64], [3.28, 9.374, 9.436], [3.062, 8.512, 12.912], [1.741, 9.798, 5.666], [9.957, 4.783, 10.22], [8.673, 8.107, 7.108], [3.147, 9.31, 7.864], [9.226, 9.658, 12.862], [5.587, 8.989, 12.33], [5.63, 8.17, 10.92], [3.262, 2.797, 5.6], [2.335, 5.307, 8.71], [6.453, 4.956, 13.522], [6.729, 3.22, 11.664], [5.675, 3.725, 12.781], [7.114, 7.894, 10.362], [0.245, 10.005, 6.2], [3.937, 2.761, 23.808], [9.916, 9.771, 20.068], [7.857, 5.976, 19.741], [1.495, 2.76, 23.868], [6.213, 2.52, 18.467], [2.644, 4.509, 23.442], [9.145, 8.009, 21.854], [9.13, 1.235, 19.63], [0.056, 6.259, 22.344], [9.185, 9.764, 23.804], [5.038, 6.371, 20.237], [10.231, 1.067, 17.923], [6.908, 5.874, 16.77], [9.136, 7.06, 15.572], [7.333, 0.734, 18.933], [9.185, 2.764, 23.806], [6.743, 2.762, 23.861], [2.644, 1.009, 23.442], [6.424, 1.012, 22.043], [5.168, 2.585, 20.227], [7.89, 4.511, 23.435], [9.258, 4.513, 19.706], [1.495, 9.758, 23.867], [0.058, 2.761, 22.338], [9.147, 1.018, 21.85], [6.256, 4.509, 15.535], [9.827, 5.25, 15.879], [10.004, 5.069, 17.915], [6.133, 2.682, 16.455], [4.822, 7.902, 18.046], [2.644, 8.008, 23.444], [0.571, 7.966, 12.068], [6.214, 6.402, 18.542], [5.306, 6.262, 22.334], [6.42, 4.512, 22.044], [7.891, 8.01, 23.436], [2.571, 6.211, 20.001], [2.388, 4.35, 15.908], [3.897, 1.012, 21.856], [0.292, 1.387, 15.25], [6.744, 6.262, 23.859], [3.937, 9.764, 23.813], [3.624, 8.057, 19.722], [3.896, 8.015, 21.857], [8.934, 7.813, 19.796], [7.894, 1.012, 23.433], [1.172, 1.01, 22.052], [0.06, 9.759, 22.337], [9.805, 8.044, 17.953], [3.713, 4.441, 19.706], [8.062, 3.088, 19.032], [5.306, 2.761, 22.335], [2.71, 2.614, 14.838], [5.005, 9.723, 20.128], [2.432, 9.886, 19.832], [1.17, 4.512, 22.056], [1.497, 6.259, 23.874], [3.94, 6.262, 23.81], [7.247, 8.223, 18.962], [6.745, 9.762, 23.862], [2.681, 2.716, 19.703], [2.111, 7.978, 18.172], [9.142, 4.517, 21.851], [3.893, 4.515, 21.854], [9.185, 6.261, 23.815], [5.398, 4.444, 18.502], [1.172, 8.006, 22.055], [3.646, 1.007, 19.748], [5.306, 9.762, 22.338], [1.298, 6.163, 18.393], [0.685, 4.472, 14.562], [6.422, 8.012, 22.045], [8.449, 3.838, 12.855], [5.462, 2.613, 13.919], [10.44, 9.334, 15.841], [4.426, 10.058, 14.6], [0.884, 9.704, 18.378], [1.296, 6.149, 16.3], [2.07, 0.487, 17.055], [4.282, 4.867, 15.529], [6.148, 9.707, 18.042], [10.284, 2.803, 20.255], [10.408, 6.323, 20.144], [4.413, 1.606, 15.429], [2.389, 8.404, 15.579], [9.124, 0.287, 14.597], [0.865, 2.683, 13.445], [4.767, 1.006, 17.962], [5.218, 1.95, 9.888], [2.756, 4.855, 17.932], [1.166, 3.112, 17.007]]}, "structure_after_r2SCAN": {"cell_angstrom": [10.5, 10.5, 29.0], "elements": "O O O O O Si Si O O O O O O O Si O O Si O O O Si Si Si Si O O Si O O O Si O Si O O O O O O O Si O O O Si O Si O O Si Si O O Si O Si O O Si Si O O O Si O Si O O Si O Si O O O O Hf Hf O Hf Hf O O O O O O O O Hf O O Hf Hf O Hf O Hf Hf O O O Hf O Hf Hf O Hf O Hf O O O O Hf O Hf Hf O Hf O Hf O Hf O O O O O O O O O O O O O O O Hf Hf Hf O O Lu O O O Lu O O O Lu O O Lu Ba Lu Lu O Ba O O", "tags": "0001000011000001111000010111010011111001001001101011111011010011100111102112122122111112222121222111112112221121221212221112111222121122212121121111111111111111111", "positions_angstrom": [[8.595, 2.858, 5.126], [7.49, 2.323, 7.436], [4.572, 2.184, 7.72], [3.8, 0.53, 12.092], [8.938, 7.068, 8.377], [7.246, 3.088, 6.027], [4.482, 1.883, 6.131], [7.182, 4.684, 6.309], [8.637, 5.816, 10.469], [2.545, 6.254, 11.985], [0.291, 10.341, 7.79], [3.583, 8.041, 5.674], [9.866, 8.601, 6.084], [5.073, 6.066, 6.238], [10.054, 2.414, 5.728], [0.811, 5.441, 9.425], [8.24, 9.696, 16.138], [2.392, 0.918, 11.312], [2.072, 2.434, 11.49], [5.875, 2.416, 5.447], [7.478, 7.368, 6.276], [3.532, 6.531, 6.278], [8.811, 2.454, 8.358], [4.323, 9.787, 12.972], [6.568, 6.095, 6.812], [10.26, 4.252, 11.622], [2.477, 8.276, 10.287], [1.008, 2.025, 16.531], [2.935, 6.519, 7.798], [3.443, 5.006, 9.811], [10.207, 0.818, 5.39], [3.209, 9.513, 6.261], [4.244, 4.256, 12.075], [10.391, 9.479, 11.734], [1.147, 10.537, 11.873], [8.415, 4.562, 14.874], [8.874, 1.119, 9.262], [2.65, 5.409, 5.464], [6.499, 6.269, 8.433], [2.808, 0.382, 9.818], [4.184, 0.282, 5.886], [2.167, 3.931, 6.005], [4.952, 6.734, 11.128], [8.343, 9.506, 7.903], [10.048, 2.59, 7.338], [7.76, 6.718, 9.44], [9.329, 2.238, 13.276], [9.527, 10.202, 8.8], [9.057, 3.731, 9.295], [0.786, 3.398, 5.302], [3.828, 5.561, 11.269], [2.158, 7.811, 11.822], [9.933, 9.44, 10.157], [4.867, 9.145, 9.817], [9.524, 8.65, 16.173], [2.064, 4.099, 7.64], [3.287, 9.38, 9.429], [3.118, 8.634, 12.884], [1.741, 9.798, 5.666], [9.963, 4.816, 10.154], [8.673, 8.107, 7.108], [3.147, 9.31, 7.864], [9.279, 9.819, 12.791], [5.62, 9.066, 12.274], [5.644, 8.178, 10.905], [3.262, 2.797, 5.6], [2.335, 5.307, 8.71], [6.401, 4.903, 13.332], [6.691, 3.228, 11.465], [5.63, 3.627, 12.624], [7.134, 7.919, 10.346], [0.245, 10.005, 6.2], [4.072, 3.095, 23.532], [10.102, 10.106, 19.747], [8.01, 6.311, 19.489], [1.631, 3.094, 23.593], [6.353, 2.864, 18.195], [2.78, 4.844, 23.167], [9.28, 8.344, 21.578], [9.3, 1.555, 19.334], [0.192, 6.593, 22.068], [9.321, 10.099, 23.528], [5.169, 6.733, 19.971], [10.345, 1.414, 17.607], [6.903, 6.426, 16.458], [9.351, 7.292, 15.346], [7.495, 1.089, 18.65], [9.32, 3.098, 23.531], [6.879, 3.096, 23.585], [2.779, 1.344, 23.166], [6.56, 1.346, 21.767], [5.323, 2.914, 19.932], [8.026, 4.846, 23.16], [9.375, 4.832, 19.439], [1.63, 10.092, 23.591], [0.193, 3.096, 22.062], [9.283, 1.352, 21.575], [6.287, 4.952, 15.349], [10.017, 5.463, 15.63], [10.082, 5.453, 17.682], [6.054, 3.144, 16.206], [4.973, 8.259, 17.787], [2.779, 8.343, 23.168], [0.595, 8.031, 12.081], [6.391, 6.763, 18.33], [5.442, 6.596, 22.058], [6.556, 4.846, 21.768], [8.027, 8.345, 23.16], [2.708, 6.516, 19.743], [2.525, 4.704, 15.627], [4.032, 1.346, 21.581], [0.576, 1.634, 15.024], [6.88, 6.596, 23.584], [4.073, 10.098, 23.538], [3.755, 8.394, 19.475], [4.031, 8.35, 21.581], [9.127, 8.144, 19.535], [8.029, 1.346, 23.158], [1.308, 1.345, 21.777], [0.195, 10.094, 22.062], [10.048, 8.256, 17.734], [3.859, 4.782, 19.43], [8.209, 3.429, 18.695], [5.442, 3.096, 22.059], [2.886, 2.971, 14.71], [5.155, 10.068, 19.85], [2.576, 10.21, 19.533], [1.306, 4.846, 21.781], [1.632, 6.593, 23.599], [4.075, 6.596, 23.535], [7.422, 8.579, 18.766], [6.88, 10.097, 23.586], [2.839, 3.061, 19.466], [2.288, 8.27, 17.944], [9.277, 4.852, 21.576], [4.028, 4.85, 21.578], [9.321, 6.595, 23.54], [5.579, 4.818, 18.258], [1.308, 8.34, 21.779], [3.764, 1.333, 19.442], [5.441, 10.097, 22.062], [1.405, 6.48, 18.151], [0.876, 4.805, 14.267], [6.558, 8.347, 21.769], [8.405, 3.962, 12.72], [5.465, 2.439, 13.667], [10.803, 9.555, 15.725], [4.545, 10.213, 14.502], [1.07, 10.029, 17.966], [1.419, 6.449, 16.083], [2.305, 1.136, 17.008], [4.324, 5.551, 15.237], [6.34, 10.034, 17.812], [10.413, 3.129, 19.979], [10.565, 6.628, 19.908], [4.432, 1.767, 15.359], [3.34, 8.123, 15.61], [9.373, 0.476, 14.509], [0.94, 2.946, 13.238], [4.961, 1.303, 17.679], [5.601, 1.571, 9.694], [2.886, 5.137, 17.657], [1.023, 3.611, 16.645]]}, "run_times": ["melt and quench of 2 cells with the learned potential PET-MAD, 64 runs (163 atoms): 1,997 to 6,034 s each on 4 vCPUs (AMD EPYC, Intel Xeon).", "r²SCAN relaxation, 128 runs (163 atoms): 150 to 2,032 s each on 16 vCPUs (AMD EPYC, Intel Xeon).", "HSE06 single point, 4 runs (163 atoms): 460 to 1,134 s each on 16 vCPUs (AMD EPYC, Intel Xeon)."]}